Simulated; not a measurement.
{"formula": "Na2TlAsCl6", "space_group": "R3", "property": "Bader charges", "method": {"name": "r²SCAN+rVV10, with Bader's analysis of the density", "program": "our DFT code", "known_error": "In our tests on over 100 crystals, our DFT code's and VASP's mean charges of an element differed by 0.01 e in the median, and by about 0.3 e at most, in perchlorates, where our DFT code's match a calculation with all the electrons."}, "notes": ["Sites are numbered by element in the order of the structure's list, and are given only where an element's atoms differ by 0.05 e or more.", "A Bader charge is not an oxidation state: in a salt it's usually smaller, and in an alloy it also counts how the atoms share the space.", "Our own script averages the atoms' charges, and gives any maximum of the density on a bond between two like atoms of a non-metal or metalloid to those atoms.", "The values leave out spin–orbit coupling.", "The remaining notes are on the crystal's structure and ground state.", "Without spin–orbit coupling, the gap in r²SCAN+rVV10 of a halide of Tl or Pb is typically about 10% too narrow.", "With spin–orbit coupling a gap in r²SCAN+rVV10 is usually too narrow, so it needn't be nearer the real one than the gap without."], "structure": {"cell": {"a": 6.958, "c": 18.95}, "sites": [["Na", "3a", 0, 0, 0], ["Na", "3a", 0, 0, 0.4752], ["Tl", "3a", 0, 0, 0.1919], ["As", "3a", 0, 0, 0.6686], ["Cl", "9b", 0.0034, 0.311, 0.7427], ["Cl", "9b", 0.0553, 0.7532, 0.5881]], "relaxed_in": "r²SCAN+rVV10", "starting_structure": "a calculated one from the Alexandria database"}, "values": {"mean_charges_e": {"Na": 0.88, "Tl": 0.76, "As": 1.37, "Cl": -0.65}, "charges_of_unlike_sites_e": {"Cl1": -0.67, "Cl2": -0.62}, "mean_basin_volumes_Å3": {"Na": 9.2, "Tl": 31.8, "As": 14.4, "Cl": 32.9}}, "ground_state": {"method": "r²SCAN+rVV10", "program": "our DFT code", "energy_above_hull_meV_per_atom": 68, "magnetic_order": "none"}, "run_times": {"this_property": ["Our DFT code, r²SCAN+rVV10 single point with Bader charges (10 atoms, 162 k-points): 29 s on 4 vCPUs (AMD EPYC)."]}}